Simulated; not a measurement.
{"formula": "Na2WMoO6", "space_group": "P2_1/c", "property": "band gap", "method": {"name": "HSE06, without phonons or spin–orbit coupling", "program": "dft", "known_error": "In our one test on a magnet of a 4d or 5d metal HSE06's gap was about 2 eV wider than the measured one, and in 44 magnetic insulators of 3d metals it missed by 0.7 eV on average."}, "notes": ["Whether the gap is direct is judged in the zone of the magnetic cell, which is twice as large as the crystal's primitive cell and folds its bands.", "Spin–orbit coupling, which is left out, may change this gap.", "An atomic sphere holds only a third to three quarters of a 4d or 5d ion's spin.", "The remaining notes are on the crystal's structure and ground state.", "The gap in r²SCAN+U may be too narrow, but a U on Mo or W can also open a gap in a crystal that is really a metal.", "r²SCAN+U can choose the wrong magnetic order, or give one to a crystal that really has none."], "caution": "Some of these results are doubtful; see the notes after them.", "values": {"band_gap_eV": 0.26, "gap_type": "indirect", "least_direct_gap_eV": 0.6, "band_gap_with_spin_orbit_eV": null, "sizes_of_the_largest_moments_within_atomic_spheres_μB": {"Mo": 0.98}}, "structure": {"cell": {"a": 5.427, "b": 5.502, "c": 9.403, "beta": 125.31}, "sites": [["Na", "4e", 0.2557, 0.026, 0.7498], ["W", "2a", 0, 0, 0], ["Mo", "2d", 0.5, 0, 0.5], ["O", "4e", 0.1786, 0.0113, 0.2459], ["O", "4e", 0.2447, 0.7192, 0.0345], ["O", "4e", 0.3094, 0.2053, 0.0352]], "relaxed_in": "r²SCAN+U (U = 3 eV on W and 2.7 eV on Mo)", "starting_structure": "a calculated one from the Open Quantum Materials Database"}, "ground_state": {"method": "r²SCAN+U", "program": "dft", "energy_above_hull_meV_per_atom": 28, "band_gap_eV": 0.55, "band_gap_with_spin_orbit_eV": 0.53, "magnetic_order": "antiferromagnetic"}, "notes_on_the_results": {"notes": ["Those differ slightly, which adds to the error of any difference between the runs, and can by itself fail a check.", "HSE06 can hold up moments and open a false gap in a compound of a 4d or 5d metal that is really a metal, as many ruthenates and molybdates are.", "HSE06 with spin–orbit coupling isn't set up here for magnets. The change that the coupling makes in r²SCAN+U would leave a gap of 0.24 eV, but what it does to this partly filled shell there needn't hold in HSE06."]}, "run_times": {"this_property": ["HSE06 single point, 2 runs (40 atoms, 16 k-points, spin-polarised): 61 to 63 s each on 32 vCPUs (AMD EPYC).", "PBEsol+U single point, 4 runs (40 atoms, 8 k-points, spin-polarised): 22 to 38 s each on 4 vCPUs (Intel Xeon), summing to 1.9 min.", "PBEsol+U search for the lowest filling of the orbitals (40 atoms, 8 k-points, spin-polarised, light settings): 7.2 min on 4 vCPUs (Intel Xeon).", "PBEsol+U single point (40 atoms, 8 k-points, spin-polarised): 6.2 min on 4 vCPUs (Intel Xeon).", "HSE06 single point with band energies (40 atoms, 16 k-points, bands at 7 k-points, spin-polarised): 91 s on 32 vCPUs (AMD EPYC).", "Together these used 2.9 vCPU-hours."]}}